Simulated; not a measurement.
{"formula": "Sr3AuI3", "space_group": "P2_1/m", "property": "orbital make-up of the electronic states", "method": {"name": "r²SCAN+rVV10, with Löwdin's projections of the states", "program": "our DFT code", "known_error": "In our tests on 61 crystals, our DFT code and VASP agreed within 0.05 eV on a centre and 1 point on a share nine times in ten, but another choice of orbitals often changes a share by 10 to 60% of itself, and typically moves a centre by 0.1 eV, or by 0.3 for an early metal's d and 0.7 for a metal's p."}, "notes": ["Our DFT code projects the states on free atoms' orbitals, made orthogonal by Löwdin's method, and our own script averages over energy, so counts and shares are approximate.", "A shell's centre is the mean energy of the middle 80% of its filled states, over all its element's atoms, and its marks are the means around their 10% and 90% points. Its count includes its share of the bonds, so a formally empty shell has one too.", "Energies are from the Fermi level, and states are counted down to −12 eV, or −17 for I 5p. A shell may have gaps between its marks, so its centre is a mean and needn't be a level. Weight in a distant band can pull a mark far out, and the centre too.", "Densities of states are of both spins, and are converged to about 5%, except beside narrow peaks and in dips. Those at the Fermi level are averaged over about 0.1 eV, so beside a steep edge they take in its tail.", "The rest of the states lies in shells that aren't named, such as most elements' outer s, or in no orbital, as between the atoms. Most metals' empty p shells aren't projected on, so their neighbours' counts and shares take in part of that weight.", "The empty d shell of Sr is projected on for the shares, and not for the counts.", "The d shell of Sr is wide enough to take in part of the neighbours' states, so its weight at the Fermi level can be too high.", "These states are calculated without spin–orbit coupling, which would split Au 5d and I 5p.", "The remaining notes are on the crystal's structure and ground state.", "The ground state's two gaps alone don't show whether spin–orbit coupling has inverted the bands."], "caution": "The crystal's structure or ground state is in some doubt; see the notes after the results.", "values": {"filled_shells": {"Au 5d": {"electrons_per_atom": 9.9, "centre_eV": -4.91, "lower_mark_eV": -5.1, "upper_mark_eV": -4.7}, "I 5p": {"electrons_per_atom": 5.7, "centre_eV": -4.41, "lower_mark_eV": -5.3, "upper_mark_eV": -3.7}}, "states_at_the_fermi_level_per_eV_per_atom": 0.13, "mean_states_per_eV_per_atom_in_ranges_from_the_fermi_level": {"−1.5 to 0 eV": 0.19, "−0.3 to 0 eV": 0.34, "0 to 0.3 eV": 0.35, "0 to 1.5 eV": 0.41}, "shares_at_the_fermi_level_percent": {"Sr 4d": 58, "I 5p": 5, "Au 5d": 1, "the rest": 36}, "states_at_the_fermi_level_per_eV_per_atom_of_its_element": {"Sr 4d": 0.18, "Au 5d": 0.006, "I 5p": 0.016}}, "structure": {"cell": {"a": 9.436, "b": 4.552, "c": 13.029, "beta": 93.74}, "sites": [["Sr", "2e", 0.1077, 0.25, 0.3858], ["Sr", "2e", 0.1371, 0.25, 0.8652], ["Sr", "2e", 0.6611, 0.25, 0.3708], ["Au", "2e", 0.1171, 0.25, 0.6243], ["I", "2e", 0.1245, 0.25, 0.1217], ["I", "2e", 0.6078, 0.25, 0.6312], ["I", "2e", 0.6155, 0.25, 0.1176]], "relaxed_in": "r²SCAN+rVV10", "starting_structure": "a calculated one from the Alexandria database"}, "ground_state": {"method": "r²SCAN+rVV10", "program": "our DFT code", "energy_above_hull_meV_per_atom": 33, "magnetic_order": "none"}, "notes_on_the_results": {"notes": ["Within 1.5 eV of the Fermi level the density of states, per eV and atom and averaged over about 0.1 eV, is highest (0.59) at −0.30 eV. It stays above half of that from −0.68 to −0.12 eV. Unaveraged, it is under 0.002, as in a gap or a very light band, from about −3.32 to −0.82 eV.", "The remaining notes are on the crystal's structure and ground state.", "The ground state's bands, in r²SCAN+rVV10, touch or overlap only slightly, and that functional can close a real gap."]}, "run_times": {"this_property": ["Our DFT code, r²SCAN+rVV10 single point with density of states, 2 runs (14 atoms, 96 k-points, 525-point k-mesh for the density of states): 92 s to 2.5 min each on 16 vCPUs (Intel Xeon).", "Of these, the runs added for the analysis of the shells (methods run: r²SCAN+rVV10) used 25 vCPU-minutes.", "Of these, the runs added for the analysis of the Fermi level (methods run: r²SCAN+rVV10) used 39 vCPU-minutes.", "A calculation may also rest on runs that weren't added for it."]}}